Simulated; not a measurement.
{"formula": "WO2Cl2", "space_group": "Pmc2_1", "property": "point defect", "of": {"defect": "N on O's site", "site": ["O", "2a", 0, 0.4925, 0.483]}, "method": {"name": "DD-RSH-CAM supercell at one k-point, with the atoms held where r²SCAN+rVV10 left them after a search in PBEsol, and corrected for its size", "program": "VASP 6.6.1, with our DFT code for the band gap and the permittivities, and pydefect 0.10.1 for the correction", "known_error": "Four deep acceptors' levels were 0.4 to 1.2 eV deeper than measured."}, "notes": ["Charges from +3 to −1 were calculated, in a supercell of 50 atoms whose images lie 10.9 Å apart. There, at one mean-value k-point, away from Γ, VASP relaxed 17 defect structures with PBEsol, and then, with r²SCAN+rVV10, the best at each charge that the defect held. A relaxation stops, often at its first step in the second functional, once it is predicted to gain under 4 meV more in the first or 8 meV in the second, and that gain is counted. One that runs out of steps may have up to 50 meV left. The size correction (after Kumagai and Oba) uses a static permittivity of 3.9 to 8.9 by axis. Of two sites it is on the one that is lowest at a charge of −1, by 0.02 eV in PBEsol. Its other charges were started only there, and on another site its levels may differ.", "The remaining notes are on the crystal's structure and ground state.", "The gap in r²SCAN+rVV10 is typically 20 to 30% too narrow, by our tests."], "caution": "Some of these results are doubtful; see the notes after them.", "values": {"host_band_gap_eV": 4.64, "stable_charges": [3, 2, -1], "further_charges_may_be_stable": true, "transition_levels": [{"charges": "+3/+2", "above_valence_band_eV": 1.7, "below_conduction_band_eV": 2.94}, {"charges": "+2/-1", "above_valence_band_eV": 2.46, "below_conduction_band_eV": 2.18}]}, "structure": {"cell": {"a": 7.978, "b": 3.865, "c": 7.623}, "sites": [["W", "2a", 0, 0.0554, 0], ["O", "2a", 0, 0.0071, 0.2308], ["O", "2a", 0, 0.4925, 0.483], ["Cl", "4c", 0.2838, 0.0165, 0.4664]], "relaxed_in": "r²SCAN+rVV10", "starting_structure": "a calculated one from the Materials Project"}, "ground_state": {"method": "r²SCAN+rVV10", "program": "our DFT code", "energy_above_hull_meV_per_atom": 17, "magnetic_order": "none"}, "notes_on_the_results": {"notes": ["VASP then ran DD-RSH-CAM on six of the defect's structures and on the perfect cell, with the atoms held. Those are the states that were stable in r²SCAN or might become so, and the hybrid hasn't tested any other charge. The valence-band top is the perfect cell's highest level, moved by r²SCAN's step from its k-point to the true top, and the gap of 4.6 eV is DD-RSH-CAM's by our DFT code. These values leave out spin–orbit coupling, which narrows the ground state's gap by 0.07 eV. DD-RSH-CAM's share of exact exchange falls from 100% at short range to 28% at long range, which is the inverse of the crystal's electronic permittivity, and is half way between at 0.4 Å. Where a band edge is made of d levels whose shell isn't full, DD-RSH-CAM's gap can be far too wide: by 1 to 3 eV in the monoxides from MnO to NiO (Liu et al., 2020, J. Phys.: Condens. Matter 32, 015502). In our tests it is 0.7 eV too wide in TiO₂, whose shell is empty, and in LiCoO₂, whose cobalt has no moment, it is 6.5 eV where HSE06 gives 4.2.", "As the Fermi level rises through the gap, the defect's charge goes from +3 to +2, then −1. (+3/+2) lies 1.70 eV above the valence-band top and 2.94 eV below the conduction-band bottom. (+2/−1) lies 2.46 eV above the valence-band top and 2.18 eV below the conduction-band bottom. It takes more than one electron at once (negative U), and there the charge +1 lies 0.10 eV higher and 0 lies 0.15 eV higher.", "Counting from the valence-band top, the study from r²SCAN+rVV10's energies, in HSE06's gap of 3.2 eV, has (+3/+2) at 0.70 eV; (+2/0) at 1.48 eV; (0/−1) at 1.54 eV. That puts (+3/+2) 2.50 eV, (+2/0) 1.71 eV and (0/−1) 1.65 eV below HSE06's conduction-band bottom. That study's energy at a charge of 0 isn't plain r²SCAN's, whose self-interaction tends to spread a carrier. The trapped hole's energy is taken from its orbital, as calculated in the same structure without that carrier.", "At a charge of −1, it has 2 W at 1.73 to 2.03 Å, where O had 2 W at 1.75 to 2.12 Å. At a charge of +2, with one unpaired electron and 61% of the atoms' spin on one N, it has 1 Cl at 1.64 Å and 1 W at 2.17 Å, where O had 2 W at 1.75 to 2.12 Å (of which 1 W is now 2.30 Å away), and lies 0.7 Å off the site, and 2 Cl atoms have moved 1.0 Å off their sites. At a charge of +3, it has 1 O at 1.24 Å and 1 W at 2.16 Å, where O had 2 W at 1.75 to 2.12 Å (of which 1 W is now 2.28 Å away), and lies 0.4 Å off the site, and one O atom has moved 1.3 Å towards the defect's site.", "At a charge of +3, DD-RSH-CAM leaves a force of 3.8 eV/Å, net of any in the perfect cell, on an atom, so that state might gain up to some tenths of an eV by relaxing. With self-interaction taken out, the study in r²SCAN traps a hole 1.54 eV from the valence-band top, at a charge of 0. Methods can differ by half an eV or more on such a carrier, even on one structure.", "No charge more positive than +3 was calculated, though it may reach one, so a level may be missing. Only the nearest neighbours are listed, so longer bonds may be left out.", "In the study in r²SCAN, the last hole at a charge of +3 is bound hardly more deeply, if at all, than one that traps itself in the perfect crystal, which gains 0.69 eV with its self-interaction avoided. So it may belong or pass to the host, and that charge may not be stable.", "The remaining notes are on the crystal's structure and ground state.", "The crystal lies 17 meV per atom above another structure of this formula, one from our own calculations in space group Cc."]}, "run_times": {"this_property": ["Our DFT code, r²SCAN DFPT permittivity and Born charges with their ground state (10 atoms, 72 k-points, further k-points of its own for the field's response): 21 s on 16 vCPUs (AMD EPYC).", "Our DFT code, RPA@r²SCAN dielectric matrix at one q-point with its ground state (10 atoms, 2 k-points, 981 empty bands, 150 eV screening cutoff): 15 s on 16 vCPUs (AMD EPYC).", "Our DFT code, DD-RSH-CAM single point (10 atoms, 54 k-points): 45 s on 16 vCPUs (AMD EPYC).", "Our DFT code, DD-RSH-CAM's screened stand-in single point with band energies (10 atoms, 54 k-points, bands at 4 k-points): 2.4 min on 16 vCPUs (AMD EPYC).", "Our DFT code, r²SCAN single point, 2 runs (10 atoms): 11 s (40 k-points) and 18 s (160 k-points) on 4 vCPUs (AMD EPYC).", "Our DFT code, r²SCAN single point with band energies, 2 runs (10 atoms, 40 k-points): 12 s (bands at 20 k-points) and 24 s (bands at 69 k-points) on 4 vCPUs (AMD EPYC).", "Our DFT code, HSE06 single point with band energies (10 atoms, 54 k-points, bands at 4 k-points): 63 s on 16 vCPUs (AMD EPYC).", "Our DFT code, r²SCAN single point with band energies (10 atoms, 108 k-points, bands at 4 k-points): 10 s on 4 vCPUs (AMD EPYC).", "Our DFT code, r²SCAN DFPT Γ-point phonons, permittivity and Born charges with their ground state (10 atoms, 72 k-points, further k-points of its own for the field's response): 33 s on 16 vCPUs (AMD EPYC).", "pydefect, finite-size charge corrections, 31 runs: 2 to 3 s each on 4 vCPUs, summing to 69 s.", "Its runs, timed or not, include those on the perfect crystal, and the semilocal search for the defect's structures."]}}